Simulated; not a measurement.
{"formula": "SnVSbO6", "space_group": "P4_2nm", "property": "Bader charges", "method": {"name": "r²SCAN+U (U = 1 eV on V), with Bader's analysis of the density", "program": "our DFT code", "known_error": "In our tests on over 100 crystals, our DFT code's and VASP's mean charges of an element differed by 0.01 e in the median, and by about 0.3 e at most, in perchlorates, where our DFT code's match a calculation with all the electrons."}, "notes": ["A Bader charge is not an oxidation state: in a salt it's usually smaller, and in an alloy it also counts how the atoms share the space.", "Our own script averages the atoms' charges, and gives any maximum of the density on a bond between two like atoms of a non-metal or metalloid to those atoms.", "The values leave out spin–orbit coupling.", "The remaining notes are on the crystal's structure and ground state.", "In our tests on oxides, the gap in r²SCAN with a U missed measured ones by 0.5 eV on average, and was about as often too wide as too narrow.", "r²SCAN+U can choose the wrong magnetic order, or give one to a crystal that really has none."], "values": {"mean_charges_e": {"Sn": 2.62, "V": 2.02, "Sb": 3.09, "O": -1.29}, "mean_basin_volumes_Å3": {"Sn": 9.8, "V": 8.0, "Sb": 9.0, "O": 12.6}}, "structure": {"cell": {"a": 4.664, "c": 9.41}, "sites": [["Sn", "2a", 0, 0, 0], ["V", "2a", 0, 0, 0.3321], ["Sb", "2a", 0, 0, 0.6656], ["O", "4c", 0.1899, 0.1899, 0.5017], ["O", "4c", 0.1969, 0.1969, 0.8279], ["O", "4c", 0.1989, 0.1989, 0.1678]], "relaxed_in": "r²SCAN+U (U = 1 eV on V)", "starting_structure": "a guess, made by putting other elements into another crystal's structure, and relaxing or resizing it with learned potentials"}, "ground_state": {"method": "r²SCAN+U", "program": "our DFT code", "energy_above_hull_meV_per_atom": 0, "magnetic_order": "antiferromagnetic"}, "run_times": {"this_property": ["Our DFT code, r²SCAN+U single point with Bader charges (36 atoms, 96 k-points, spin-polarised): 2.9 min on 16 vCPUs (AMD EPYC)."]}}